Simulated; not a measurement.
{"formula": "Pd9Al2Sb", "space_group": "P4/mmm", "property": "Mössbauer parameters", "of": {"nucleus": "121Sb"}, "method": {"name": "r²SCAN", "program": "dft", "known_error": "In our tests its isomer shifts missed 16 measured ones by 0.5 mm/s on average, and its quadrupole couplings missed 83 measured ones of various elements, three of them Sb's, by 10% in the median."}, "notes": ["The parameters are for atoms at rest. Velocities are for the γ ray of 37.13 keV. The coupling is eQVzz, for the ground level's tabulated quadrupole moment Q of −543 mb (Stone, IAEA, INDC(NDS)-0833, 2021).", "The isomer shift is against InSb, from the density at the nucleus by a straight line that is fitted to the measured shifts of 16 sites. In our tests that line put InSb itself at +0.47 mm/s, and not at zero. How well it ranks similar crystals hasn't been tested.", "Spin–orbit coupling is left out, which can move the gradients at and beside Sb. In our tests it moved some heavy elements' by next to nothing, and Bi's in Bi₂Se₃ by over half."], "structure": {"cell": {"a": 3.927, "c": 11.73}, "sites": [["Pd", "1a", 0, 0, 0], ["Pd", "2e", 0, 0.5, 0.5], ["Pd", "2g", 0, 0, 0.3368], ["Pd", "4i", 0, 0.5, 0.1754], ["Al", "2h", 0.5, 0.5, 0.341], ["Sb", "1c", 0.5, 0.5, 0]], "relaxed_in": "r²SCAN", "starting_structure": "a calculated one from the Alexandria database"}, "values": {"sites": {"Sb": {"isomer_shift_mm_per_s": 0.23, "quadrupole_coupling_mm_per_s": -1.83, "Vzz_1e21_V_per_m2": 4.18, "asymmetry": 0, "Vzz_axis": "along c"}}}, "ground_state": {"method": "r²SCAN", "program": "dft", "energy_above_hull_meV_per_atom": 37, "magnetic_order": "none"}, "notes_on_the_results": {"notes": ["By Löwdin's projections, Sb's valence shell holds 1.63 s and 3.07 p electrons, of which the p orbital along the axis of Vzz holds 1.00 electrons, and the two across it 1.04 each on average. These counts move charge from anions to cations, so they compare only between sites with like neighbours, and to about 0.03 electron. In our tests an imbalance of under 0.2 electron followed the gradient poorly. In a few test crystals an s electron was worth about −19 mm/s of shift, and a p electron +1."]}, "run_times": {"this_property": ["r²SCAN single point with electric field gradients (12 atoms, 1,014 k-points): 12 s on 16 vCPUs (AMD EPYC).", "r²SCAN single point with electric field gradients (12 atoms, 486 k-points): 25 s on 4 vCPUs (AMD EPYC).", "r²SCAN single point (12 atoms, 486 k-points): 37 s on 4 vCPUs (AMD EPYC).", "Together these used 7.3 vCPU-minutes."]}}